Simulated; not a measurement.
{"formula": "MgZn2(AsO4)2", "space_group": "P2_1/c", "property": "orbital make-up of the electronic states", "method": {"name": "r²SCAN, with Löwdin's projections of the states", "program": "our DFT code", "known_error": "In our tests on 61 crystals, our DFT code and VASP agreed within 0.05 eV on a centre and 1 point on a share nine times in ten, but another choice of orbitals often changes a share by 10 to 60% of itself, and typically moves a centre by 0.1 eV, or by 0.3 for an early metal's d and 0.7 for a metal's p."}, "notes": ["Our DFT code projects the states on free atoms' orbitals, made orthogonal by Löwdin's method, and our own script averages over energy, so counts and shares are approximate.", "A shell's centre is the mean energy of the middle 80% of its filled states, over all its element's atoms, and its marks are the means around their 10% and 90% points. Its count includes its share of the bonds, so a formally empty shell has one too.", "What a shell has below the lowest energy that is counted, as in the 2s bands of N, O and F, is left out, so its count can be short.", "In our tests against measurement (in arXiv:1505.05245 and arXiv:2007.11150), r²SCAN put the d states of Zn and Cd 1.6 to 3.2 eV too high.", "Energies are from the valence-band top, and states are counted down to −12 eV, or −17 for Zn 3d and As 4s. A shell may have gaps between its marks, so its centre is a mean and needn't be a level. Weight in a distant band can pull a mark far out, and the centre too.", "The shares of the highest filled and the lowest empty state are means over any states that are degenerate with them. Those within 0.3 eV can differ, since a flatter band nearby can outweigh that state.", "The remaining notes are on the crystal's structure and ground state.", "The gap in r²SCAN is typically 20 to 30% too narrow, by our tests."], "caution": "Some of these results are doubtful; see the notes after them.", "structure": {"cell": {"a": 5.296, "b": 8.401, "c": 8.871, "beta": 119.76}, "sites": [["Mg", "2a", 0, 0, 0], ["Zn", "4e", 0.0175, 0.1388, 0.6127], ["As", "4e", 0.3536, 0.6939, 0.3062], ["O", "4e", 0.1762, 0.6278, 0.7436], ["O", "4e", 0.2132, 0.5668, 0.1357], ["O", "4e", 0.2753, 0.6365, 0.4595], ["O", "4e", 0.2847, 0.1982, 0.1155]], "relaxed_in": "r²SCAN", "starting_structure": "a calculated one from the Materials Project"}, "values": {"filled_shells": {"Zn 3d": {"electrons_per_atom": 9.9, "centre_eV": -3.89, "lower_mark_eV": -5.2, "upper_mark_eV": -1.7}, "As 4s": {"electrons_per_atom": 0.5, "centre_eV": -8.57, "lower_mark_eV": -8.9, "upper_mark_eV": -6.4}, "As 4p": {"electrons_per_atom": 1.2, "centre_eV": -4.67, "lower_mark_eV": -5.9, "upper_mark_eV": -2.2}, "O 2p": {"electrons_per_atom": 5.1, "centre_eV": -2.48, "lower_mark_eV": -6.0, "upper_mark_eV": -0.5}}, "shares_within_0.3_eV_of_the_valence_band_top_percent": {"O 2p": 85, "Zn 3d": 13, "the rest": 2}, "shares_within_0.3_eV_of_the_conduction_band_bottom_percent": {"As 4s": 16, "O 2p": 12, "As 4p": 1, "the rest": 71}, "shares_of_the_highest_filled_state_percent": {"O 2p": 85, "Zn 3d": 13, "the rest": 1}, "shares_of_the_lowest_empty_state_percent": {"As 4s": 16, "O 2p": 9, "As 4p": 1, "the rest": 74}}, "ground_state": {"method": "r²SCAN", "program": "our DFT code", "energy_above_hull_meV_per_atom": 0, "magnetic_order": "none"}, "notes_on_the_results": {"notes": ["The rest of the states lies in shells that aren't named, such as most elements' outer s, or in no orbital, as between the atoms. At the conduction-band bottom it is so large that the named shells are a poor description. Most metals' empty p shells aren't projected on, so their neighbours' counts and shares take in part of that weight."]}, "run_times": {"this_property": ["Our DFT code, r²SCAN single point with density of states (26 atoms, 60 k-points, 616-point k-mesh for the density of states): 54 s on 16 vCPUs (AMD EPYC)."]}}